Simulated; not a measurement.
{"material": "amorphous Ge₂₅Sb₁₄Ga₆Se₅₅", "nominal_atomic_percent": {"Ga": 6.0, "Ge": 25.0, "Sb": 14.0, "Se": 55.0}, "how_its_cells_were_made": "A learned potential (a NEP) cooled 6 melts of about 100 atoms (starting temperature 1200 K) at 0.7 K/ps, under 0.3 GPa, and another, PET-MAD, annealed them. VASP, in r²SCAN+rVV10 without spin, then relaxed each glass's atoms and volume at 0 K. The melts were cooled under a load, which was chosen to bring six trial glasses near their measured densities. So fast a quench leaves more disorder than a real glass has, and the composition may really crystallise or unmix.", "cell": "Number 5 of 6. One cell's values scatter about the glass's.", "atoms_in_the_cell": {"Ga": 6, "Ge": 25, "Sb": 14, "Se": 55}, "structure": {"method": "A learned potential's quench, last relaxed in r²SCAN+rVV10 by our DFT code.", "cubic_cell_side_angstrom": 14.119, "positions_angstrom": {"Ga": [[10.45, 1.58, 1.18], [4.95, 11.97, 8.9], [5.03, 3.19, 13.18], [12.94, 10.11, 4.42], [2.06, 5.4, 0.97], [12.97, 7.45, 1.65]], "Ge": [[9.78, 3.93, 7.21], [6.41, 10.56, 6.06], [8.81, 4.26, 13.66], [2.88, 13.03, 13.9], [13.3, 4.94, 12.95], [11.66, 9.72, 7.53], [10.57, 4.89, 10.5], [8.42, 12.0, 5.81], [12.77, 9.53, 12.09], [7.77, 13.38, 2.63], [7.65, 3.65, 1.58], [5.81, 9.42, 2.52], [7.11, 1.4, 3.91], [1.58, 9.81, 7.38], [8.64, 11.52, 9.99], [4.15, 12.72, 3.42], [2.45, 10.4, 11.5], [13.72, 3.27, 3.08], [7.7, 6.0, 10.62], [6.27, 7.24, 13.81], [4.17, 11.32, 5.44], [10.0, 11.25, 12.85], [4.1, 4.98, 9.89], [13.78, 4.95, 9.34], [4.35, 4.41, 3.29]], "Sb": [[3.47, 7.82, 11.8], [9.44, 7.43, 1.88], [6.27, 6.07, 6.66], [2.22, 6.19, 6.44], [0.78, 13.86, 5.3], [3.25, 1.9, 2.41], [7.73, 14.0, 12.36], [1.06, 3.74, 7.32], [12.68, 6.71, 5.13], [13.45, 13.05, 11.43], [11.92, 1.17, 8.11], [1.87, 2.03, 10.68], [12.16, 13.8, 4.26], [6.91, 1.49, 7.7]], "Se": [[2.81, 9.45, 5.2], [12.28, 6.49, 11.28], [3.63, 12.35, 10.85], [3.77, 6.97, 8.38], [9.21, 13.61, 0.69], [3.29, 2.98, 8.5], [1.57, 2.19, 4.45], [0.14, 7.71, 7.39], [2.81, 6.21, 3.07], [8.43, 0.35, 5.83], [6.13, 1.94, 0.89], [10.59, 5.89, 8.22], [7.13, 11.54, 12.24], [6.5, 5.42, 2.65], [13.62, 11.13, 6.49], [12.71, 1.04, 2.06], [4.71, 0.67, 4.46], [9.44, 2.82, 2.93], [10.98, 8.75, 5.19], [9.07, 2.33, 8.91], [0.49, 6.94, 14.0], [6.46, 4.65, 8.87], [10.48, 2.65, 13.16], [6.17, 9.96, 8.34], [1.28, 4.56, 11.28], [10.53, 9.7, 10.91], [9.23, 11.75, 3.6], [3.53, 12.79, 7.17], [7.66, 9.19, 0.87], [10.17, 11.8, 7.4], [8.21, 4.47, 5.56], [12.43, 2.88, 10.06], [0.16, 8.21, 3.63], [0.87, 0.32, 12.96], [4.22, 8.63, 0.02], [9.7, 6.43, 13.58], [6.1, 7.89, 11.25], [12.54, 11.76, 13.43], [10.0, 13.37, 11.24], [6.75, 13.67, 9.4], [4.56, 4.3, 5.73], [1.81, 10.86, 13.75], [5.84, 12.07, 1.8], [11.79, 5.64, 2.62], [12.77, 11.77, 2.78], [11.66, 2.87, 6.12], [7.11, 8.8, 4.65], [4.28, 1.58, 11.65], [4.06, 5.23, 13.74], [7.16, 3.89, 11.96], [0.32, 0.46, 7.79], [11.3, 9.07, 1.1], [0.28, 10.74, 10.31], [2.11, 13.12, 2.29], [1.03, 3.23, 1.0]]}}, "density": {"method": "The volume that VASP's r²SCAN+rVV10 gave after the learned potential's quench.", "known_error": "It was about 4% under the measured density in 32 chalcogenide glasses and films.", "g_per_cm3": 4.89}, "thermal_conductivity": {"method": "Calculated by the harmonic theory of Allen and Feldman, in r²SCAN+rVV10 without spin, by our plane-wave PAW DFT code. That relaxed the cell's atoms again at its volume, to 0.003 eV/Å, and found its force constants by perturbation theory, at 420 eV and Γ. They were interpolated to 4×4×4 wavevectors, with the long-ranged forces of the Born charges. A mode's diffusivity sums its couplings to the others by the heat flux, and we gave that sum's delta function a Gaussian's standard deviation of 0.38 meV, which is four spacings of the lower half of the modes. The modes have Bose–Einstein statistics, and the structure is frozen at every temperature. Anharmonicity, the long free paths of sound waves, any electrons' heat and a film's interfaces are left out.", "known_error": "It usually reads low, and it failed its check on changes. For about 35 chalcogenide glasses and films at room temperature, it gave a median of about 0.75 of the measured value, and 0.6 to 1.15 for eight in ten. Most bulk selenides read about 0.7, as did Ge₂Sb₂Te₅, the best-measured film, while one laboratory's films and two Te-rich glasses mostly read high. It followed the changes among bulk Ge–Ga–Se glasses, but among like tellurides it did worse than assuming none. Other temperatures are unchecked, and many such glasses soften or crystallise below 600 K.", "at_300_k_w_per_m_k": 0.183, "along_x_y_and_z_at_300_k_w_per_m_k": [0.207, 0.16, 0.183], "by_temperature_w_per_m_k": {"100 K": 0.163, "150 K": 0.175, "200 K": 0.18, "250 K": 0.182, "300 K": 0.183, "400 K": 0.185, "500 K": 0.185, "600 K": 0.186}}, "dielectric_response": {"method": "Perturbation theory in r²SCAN+rVV10 by our DFT code, on one shifted k-point, with the ions' part from the harmonic modes at Γ. One soft mode can dominate that part in a cell.", "known_error": "These weren't checked against measurements, and defect levels in a quenched cell's gap can inflate them. In 99 chalcogenide cells the electronic constant was a median 6% above that of a method in VASP, and the static one 9%. In this cell, the program warned that the k-points may be too few for this response.", "electronic_dielectric_constant": 10.4, "static_dielectric_constant": 22.9, "mean_born_charges_e": {"Ga": 2.65, "Ge": 2.19, "Sb": 2.66, "Se": -1.96}}, "run_times": ["r²SCAN+rVV10 relaxation, perturbation theory with a field and Allen–Feldman sums in our DFT code (100 atoms): 3,444 s on 16 vCPUs (AMD EPYC)."]}